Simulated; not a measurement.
{"formula": "Ho3Cu4Si4", "space_group": "Immm", "property": "relaxed structure and formation energy", "method": {"name": "r²SCAN", "program": "our DFT code", "known_error": "On compounds of trivalent lanthanides with 4f in the core in our tests, it missed measured volumes by 1.5% and five formation enthalpies by 0.1 eV per atom on average. Its competing phases and elements may have used one too. Put on one zero, their energies agreed within 0.13 meV per atom in nine of ten, but about one magnetic run in fifty ended in another state."}, "notes": ["A learned potential took the relaxation's first steps, and DFT finished it. No distortion of lower symmetry was looked for, except any that an order of spins or orbitals brings, so the crystal may be unstable against one.", "The hull is built from a list of measured and predicted phases of these elements, in the same method. Most of those were relaxed by a learned potential and then loosely by DFT, which in a few left the potential's cell as it was.", "The states at the Fermi level are averaged over about 0.1 eV.", "A label such as Ho1 counts that element's sites, in the structure's order.", "Our list of phases has no other structure of this formula, so none was compared.", "Ho is calculated as trivalent, with its 4f electrons held in the core, so their moment and levels are left out. Its PAW file is pslibrary's, regenerated with an added f projector that was set by agreement with VASP."], "structure": {"cell": {"a": 4.101, "b": 6.492, "c": 13.573}, "sites": [["Ho", "2a", 0, 0, 0], ["Ho", "4j", 0.5, 0, 0.37], ["Cu", "8l", 0, 0.3095, 0.331], ["Si", "4h", 0, 0.185, 0.5], ["Si", "4i", 0, 0, 0.2161]], "relaxed_in": "r²SCAN", "before_relaxation": {"source": "a calculated one from the Materials Project", "space_group": "Immm", "cell": {"a": 4.103, "b": 6.498, "c": 13.566}, "sites": [["Ho", "2a", 0, 0, 0], ["Ho", "4j", 0.5, 0, 0.3696], ["Cu", "8l", 0, 0.3107, 0.331], ["Si", "4h", 0, 0.1849, 0.5], ["Si", "4i", 0, 0, 0.2162]]}}, "values": {"formation_energy_eV_per_atom": -0.688, "energy_above_hull_meV_per_atom": 0, "band_gap_eV": 0.0, "states_at_fermi_level_per_eV_per_atom": 0.2, "unenhanced_sommerfeld_coefficient_mJ_per_K2_per_mol_of_atoms": 0.47, "density_g_per_cm3": 7.92, "volume_Å3_per_atom": 16.42, "magnetic_order_without_4f_moments": "none", "dimensions_of_bonding": 3, "is_polar": false, "nearest_neighbours_Å": {"Si–Si": 2.4, "Cu–Si": 2.43, "Ho–Si": 2.9, "Ho–Cu": 2.92}, "neighbours": {"Ho1": "6 Si (4 at 2.90 and 2 at 2.93 Å), 8 Cu at 3.32 Å and 4 Ho at 3.69 Å", "Ho2": "6 Cu (4 at 2.92 and 2 at 2.99 Å), 6 Si (2 at 2.93 and 4 at 2.96 Å) and 3 Ho (1 at 3.53 and 2 at 3.69 Å) [2 more Si at 3.45 Å]", "Cu": "4 Si (1 at 2.43, 2 at 2.48 and 1 at 2.54 Å), 1 Cu at 2.47 Å and 5 Ho (2 at 2.92, 1 at 2.99 and 2 at 3.32 Å) [2 more Cu at 3.10 Å]", "Si1": "1 Si at 2.40 Å, 2 Cu at 2.43 Å and 6 Ho (2 at 2.90 and 4 at 2.96 Å)", "Si2": "6 Cu (4 at 2.48 and 2 at 2.54 Å) and 3 Ho at 2.93 Å [2 more Ho at 3.45 Å]"}, "lowest_mixture_of_other_formulas": [{"formula": "HoCuSi", "space_group": "P6_3/mmc", "share_of_atoms": 0.545, "formation_energy_eV_per_atom": -0.735, "structure_is_from": "the Materials Project"}, {"formula": "HoCu2Si2", "space_group": "I4/mmm", "share_of_atoms": 0.455, "formation_energy_eV_per_atom": -0.631, "structure_is_from": "the Materials Project"}], "energy_above_that_mixture_meV_per_atom": 0}, "measured": ["The measured magnetic order is antiferromagnetic, at 1.5 K, by neutron diffraction, on a powder (Gondek et al., Acta Physica Polonica A, 2008). The calculation holds the 4f electrons of Ho in the core, and so leaves out their moments.", "The measured ordered moment of its Ho atoms is 8.4 μB, the larger of two Ho sites' moments, at 1.5 K, by neutron diffraction, on a powder (Gondek et al., Acta Physica Polonica A, 2008). The calculation holds the 4f electrons of Ho in the core, and so leaves out their moments.", "The measured Néel temperature is 19.4 K, two thirds of the Ho ordering only at 5.4 K, from specific heat and neutron diffraction, on a polycrystal (Gondek et al., Acta Physica Polonica A, 2008). The calculation holds the 4f electrons of Ho in the core, and so leaves out their moments.", "A real order can be non-collinear, or repeat over a longer distance than any of the few arrangements that are calculated.", "An ordered moment that is measured by neutrons includes the orbital part, and in an antiferromagnet is lowered by zero-point fluctuations of the spins, while a calculated one is the spin within a sphere."], "notes_on_the_results": {"notes": ["The formation energy is relative to hcp Ho (with weak ferromagnetic 5d moments in r²SCAN; another order or stacking of that metal may lie slightly lower), fcc Cu and diamond Si.", "The relaxed crystal is itself among the listed phases, one from the Materials Project, and the Materials Project or the COD lists a sample in its space group.", "Formation energies here have false steps from one lanthanide to the next. The energy above the hull mostly cancels these steps. These calculations overstate the lanthanides' contraction. In our r²SCAN tests against measured cells, insulators' volumes were typically 2% too large with Pr or Nd and 1 to 2% too small with Dy to Tm, against 0.5% too large with Y, La or Lu.", "No lower state came from starting with parallel spins."]}, "run_times": {"relaxation_and_ground_state": ["The learned potential PET-OMat, first guess at the structure, which DFT may not use (11 atoms): 9 s on 4 vCPUs (AMD EPYC).", "Our DFT code, r²SCAN single point, 5 runs (11 atoms): from 11 s (200 k-points, light settings) to 27 s (480 k-points) on 4 vCPUs (AMD EPYC), summing to 86 s.", "Our DFT code, r²SCAN relaxation, 2 runs (11 atoms): 10 s (480 k-points, 3 steps) and 13 s (240 k-points, 5 steps) on 16 vCPUs (AMD EPYC).", "Our DFT code, r²SCAN single point with band energies (11 atoms, 240 k-points, bands at 210 k-points): 12 s on 16 vCPUs (AMD EPYC).", "Together these used 16 vCPU-minutes."]}}